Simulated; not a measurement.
{"formula": "Zn8Se7S", "space_group": "F-43m", "property": "electric field gradients and quadrupole couplings", "method": {"name": "r²SCAN", "program": "dft", "known_error": "In our tests on 74 crystals, 83 quadrupole couplings of various elements lay typically 10% from the measured ones, and within 25% four times in five, though small ones can be far off."}, "notes": ["The gradients are for atoms at rest. Vzz is the tensor's principal value of largest size. A coupling is the size of eQVzz/h, for the isotope's tabulated quadrupole moment Q (Stone, IAEA, INDC(NDS)-0833, 2021). A site's number counts its element's sites in the structure's order.", "The remaining notes are on the crystal's structure and ground state.", "The gap in r²SCAN is typically 20 to 30% too narrow, by our tests."], "values": {"sites": {"Zn1": {"Vzz_1e21_V_per_m2": 0.027, "asymmetry": 0.0, "Vzz_axis": "along ⟨111⟩ (towards a neighbouring Se)", "isotope": "67Zn", "quadrupole_coupling_size_MHz": 0.079, "highest_NQR_line_MHz": 0.024}, "Zn2": {"Vzz_1e21_V_per_m2": -0.45, "asymmetry": 0.0, "Vzz_axis": "along ⟨111⟩ (towards a neighbouring S)", "isotope": "67Zn", "quadrupole_coupling_size_MHz": 1.32, "highest_NQR_line_MHz": 0.396}, "Se1": {"Vzz_1e21_V_per_m2": 0.0}, "Se2": {"Vzz_1e21_V_per_m2": 1.99, "asymmetry": 0.49}, "S": {"Vzz_1e21_V_per_m2": 0.0}}}, "structure": {"cell": {"a": 11.264}, "sites": [["Zn", "16e", 0.1252, 0.1252, 0.1252], ["Zn", "16e", 0.6216, 0.6216, 0.6216], ["Se", "4a", 0, 0, 0], ["Se", "24g", 0.5006, 0.25, 0.25], ["S", "4b", 0.5, 0.5, 0.5]], "relaxed_in": "r²SCAN", "starting_structure": "an ordered model of a disordered alloy, made by putting other elements into a structure from the Materials Project or the Crystallography Open Database and relaxing it with the learned potential PET-OMat"}, "ground_state": {"method": "r²SCAN", "program": "dft", "energy_above_hull_meV_per_atom": 5, "magnetic_order": "none"}, "run_times": {"this_property": ["r²SCAN single point with electric field gradients (16 atoms, 5×5×5 k-mesh): 23 s on 4 vCPUs (Intel Xeon)."]}}